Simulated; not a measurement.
{"formula": "WFeCo2", "space_group": "P4/mmm", "property": "magnetic ground state among collinear orders", "method": {"name": "r²SCAN", "program": "dft", "known_error": "On metals of V to Ni other than oxides and halides in our tests, it told rightly whether a magnet has a net moment or is an antiferromagnet in 82 of 96, made strong magnets' net moments 14% too large on average, and gave moments to 13 of 22 that have no magnetic order. Its competing phases and elements may have used any of our builds. Put on one zero, their energies agreed within 0.13 meV per atom in nine of ten, but about one magnetic run in fifty ended in another state."}, "notes": ["The moments are spins alone, and a site's is that within a sphere whose radius is about 0.4 of its atom's shortest bond.", "The values with spin–orbit coupling rest on a further run, with no atom moved and the spins started along c. All the others leave it out.", "Moments that are too large can reverse the polarisation's sign, as they do in iron.", "r²SCAN puts the magnetic metals Cr, Fe and Co too low in energy beside many of their compounds, so one that has been made can seem unstable, most of all where that element is among its competing phases.", "In our tests r²SCAN made most magnetic metals' net moments too large, a few by over half. A weak moment can be several times too large, and even a large one may not be real."], "caution": "Some of these results are doubtful; see the notes after them.", "values": {"magnetic_order": "ferromagnetic", "kind_of_order_is_decided_in_this_method": true, "net_moment_μB_per_formula_unit": 1.96, "magnetisation_T": 0.49, "site_moments_μB": {"W": -0.4, "Fe": 2.2, "Co": 0.24}, "spin_polarisation_at_fermi_level_percent": -66, "with_spin_orbit": {"sizes_of_spin_moments_μB": {"W": 0.4, "Fe": 2.2, "Co": 0.25}, "net_spin_moment_μB_per_formula_unit": 1.98}, "without_it_on_the_same_k_points": {"sizes_of_spin_moments_μB": {"W": 0.4, "Fe": 2.2, "Co": 0.24}, "net_spin_moment_μB_per_formula_unit": 1.95}, "list_of_orders": [{"order": "parallel spins", "energy_meV_per_magnetic_atom": 0}, {"order": "spins opposed in none of the Co–Fe pairs at 2.53 Å, half of the Fe–Fe pairs at 3.54 Å and none at 3.62 Å (0.5 μB on only half of the Co)", "energy_meV_per_magnetic_atom": 43}, {"order": "spins opposed in all of the Fe–Fe pairs at 3.54 Å and none at 3.62 Å (no moment on Co)", "energy_meV_per_magnetic_atom": 106}]}, "structure": {"cell": {"a": 3.624, "c": 3.535}, "sites": [["W", "1a", 0, 0, 0], ["Fe", "1c", 0.5, 0.5, 0], ["Co", "2e", 0, 0.5, 0.5]], "relaxed_in": "r²SCAN", "starting_structure": "a calculated one from the Alexandria database"}, "ground_state": {"method": "r²SCAN", "program": "dft", "energy_above_hull_meV_per_atom": 296}, "notes_on_the_results": {"notes": ["By their coarse meshes of k-points, the list's energies can be several meV off.", "The polarisation is averaged over about 0.1 eV, and is negative since it favours the minority spin.", "The opposed moments on W are too small to count in the order's name, and over 0.5 μB they would make it ferrimagnetic.", "This is the lowest state found from 13 collinear starts. The list's distances and energies, per Fe, are from rougher runs with fewer k-points, on the structure relaxed from parallel spins. With the full k-points, and relaxed only where that promised a gain, the best other state of short period (spins opposed in all of the Fe–Fe pairs at 3.54 Å and none at 3.62 Å) lies 111 meV per Fe higher. An order that turns over less often, as with two layers up and two down, or unevenly, as with one spin in four, lies closer to parallel spins, at +40 meV per Fe with the full k-points, but isn't counted as the best other state. The list leaves out further states, from +144 up."]}}